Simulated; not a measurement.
{"material": "amorphous Co₄₅Fe₂₉P₁₇B₉", "nominal_atomic_percent": {"B": 9.0, "Co": 45.0, "Fe": 29.0, "P": 17.0}, "how_its_cells_were_made": "The learned potential PET-OMat-S 1.0 cooled 4 melts of about 100 atoms (starting temperature 2400 to 2700 K) at 65 to 74 K/ps, with its pressure corrected to DFT's, to 45% of their starting temperature, and then to 300 K in a few ps. VASP, in r²SCAN at one k-point, with collinear spin from a ferromagnetic start, then relaxed each glass's atoms and volume at 0 K. So fast a quench leaves more disorder than a real glass has, and the composition may really crystallise or unmix.", "cell": "Number 2 of 4. One cell's values scatter about the glass's.", "atoms_in_the_cell": {"B": 9, "Co": 46, "Fe": 29, "P": 17}, "structure": {"method": "A learned potential's quench, relaxed in r²SCAN by VASP.", "cubic_cell_side_angstrom": 10.29, "positions_angstrom": {"B": [[7.87, 7.75, 8.68], [4.87, 9.64, 0.17], [4.81, 3.48, 3.27], [5.83, 6.19, 1.76], [3.23, 4.99, 6.17], [5.78, 0.82, 0.32], [1.87, 5.17, 2.49], [3.74, 4.38, 10.03], [2.96, 1.74, 5.66]], "Co": [[1.06, 9.5, 8.35], [7.63, 8.53, 6.89], [6.64, 6.42, 7.58], [9.77, 7.25, 2.72], [1.08, 1.77, 7.29], [4.64, 3.51, 5.39], [5.98, 4.04, 1.6], [1.77, 4.44, 0.49], [6.42, 9.23, 9.18], [1.13, 1.27, 4.82], [1.93, 3.51, 5.65], [0.68, 5.21, 4.16], [0.03, 8.89, 0.68], [0.05, 9.45, 4.27], [7.41, 1.43, 9.35], [5.09, 1.03, 5.78], [4.62, 7.79, 3.1], [5.97, 2.67, 7.51], [9.05, 1.32, 5.77], [3.05, 10.24, 6.61], [2.7, 2.6, 9.59], [7.03, 7.53, 2.74], [5.22, 1.71, 2.21], [0.87, 0.5, 2.28], [7.89, 3.65, 10.21], [9.61, 3.51, 4.95], [3.59, 2.43, 7.35], [3.57, 3.37, 1.67], [1.19, 3.09, 3.17], [3.56, 0.78, 0.63], [2.32, 6.99, 3.81], [5.79, 5.38, 3.56], [6.09, 8.89, 4.8], [2.63, 9.65, 3.94], [8.41, 5.93, 9.24], [9.03, 5.69, 6.22], [8.88, 9.58, 8.98], [3.2, 4.64, 3.91], [3.34, 1.93, 3.73], [5.28, 7.69, 0.62], [6.97, 0.82, 3.9], [1.32, 5.96, 6.49], [8.49, 7.77, 4.68], [6.81, 4.52, 5.89], [1.52, 6.79, 1.31], [6.82, 3.21, 3.73]], "Fe": [[5.27, 2.81, 9.96], [9.32, 1.65, 3.42], [10.12, 4.87, 1.83], [4.69, 6.24, 5.3], [4.68, 4.76, 7.83], [6.09, 9.63, 1.89], [3.22, 8.64, 1.31], [0.65, 5.73, 9.17], [8.54, 9.49, 2.67], [4.93, 0.74, 8.52], [8.54, 3.13, 7.43], [8.35, 5.41, 3.86], [9.77, 7.48, 7.76], [7.12, 0.48, 7.17], [7.81, 5.79, 1.37], [7.39, 1.66, 1.54], [9.85, 9.61, 6.63], [3.18, 6.38, 9.74], [3.54, 8.88, 9.09], [0.68, 0.89, 9.96], [0.01, 3.32, 9.25], [1.62, 8.48, 6.06], [7.92, 8.16, 0.53], [3.51, 6.86, 7.17], [9.83, 2.49, 1.16], [5.19, 8.93, 7.04], [3.79, 5.81, 1.74], [5.71, 5.41, 10.02], [2.36, 4.37, 8.1]], "P": [[2.64, 0.67, 8.65], [8.17, 9.79, 5.04], [9.41, 1.17, 8.09], [7.09, 2.35, 5.64], [5.09, 7.24, 8.76], [6.88, 6.69, 5.42], [0.15, 7.14, 5.04], [3.76, 8.35, 5.3], [8.23, 3.69, 2.2], [1.74, 7.49, 8.27], [1.82, 2.16, 1.26], [9.76, 6.76, 0.48], [1.25, 8.66, 2.53], [0.25, 4.13, 7.01], [4.74, 0.07, 3.64], [8.97, 0.33, 0.67], [6.97, 4.42, 8.35]]}}, "density": {"method": "The volume that VASP's r²SCAN gave after the learned potential's quench.", "known_error": "Against 31 measured amorphous metals it was 3% high on average, and its root-mean-square error in a change was 9%.", "g_per_cm3": 7.55}}